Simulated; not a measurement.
{"formula": "CsPbCl3", "space_group": "Pm-3m", "property": "Seebeck coefficient against doping and temperature", "of": {"carriers": "electrons"}, "method": {"name": "Boltzmann equation at a constant relaxation time, on r²SCAN's bands with spin–orbit coupling and without rVV10", "program": "The DFT code and BoltzTraP2 26.3.1", "known_error": "In our only tests with gaps over 1 eV in r²SCAN, on three oxides and TiCoSb, whose gaps reach 2.2 eV, it fell short of all 14 measured coefficients, typically by a third."}, "notes": ["BoltzTraP2 interpolated the bands from 43 k-points that symmetry leaves distinct, and misses further points near the edges by about 1 meV.", "Each mass is that of one parabolic band with as many electrons and the same conductivity or Seebeck coefficient.", "While one sign of carrier conducts, the coefficient depends on how the relaxation time changes with energy, and not on its length. The second set of values has scattering in proportion to the density of states, which in doped crystals missed measurements by more, nearly always falling short, and sometimes had the wrong sign.", "Doping only moves the Fermi level in the static crystal's bands, which is crude at 10²¹ per cm³. Phonon drag and polarons are left out, and whether the crystal can be so doped or so heated isn't calculated.", "The remaining notes are on the crystal's structure and ground state.", "A real form can lie above another if it is made at high pressure or temperature. DFT can also misrank two forms, as r²SCAN puts rutile above anatase, and hcp Co above bcc.", "Without spin–orbit coupling, the gap in r²SCAN+rVV10 of a halide of Tl or Pb is typically about 10% too narrow.", "With spin–orbit coupling a gap in r²SCAN+rVV10 is usually too narrow, so it needn't be nearer the real one than the gap without."], "caution": "Some of these results are doubtful; see the notes after them.", "values": {"net_doping_per_cm3": [1e+18, 1e+19, 1e+20, 1e+21], "seebeck_coefficient_microvolt_per_K": {"300 K": [-283, -116, -36, null], "600 K": [-379, -194, -71, null], "900 K": [-442, -252, -106, null]}, "seebeck_coefficient_with_scattering_by_density_of_states_microvolt_per_K": {"300 K": [-229, -72, -9, null], "600 K": [-317, -134, -23, null], "900 K": [-371, -181, -41, null]}, "conductivity_over_relaxation_time_1e18_per_ohm_m_s": {"300 K": [0.14, 1.2, 8.9, null], "600 K": [0.12, 1.1, 8.7, null], "900 K": [0.11, 1.0, 8.4, null]}, "undoped_seebeck_coefficient_microvolt_per_K": {"600 K": 67, "900 K": 48}, "undoped_seebeck_coefficient_with_scattering_by_density_of_states_microvolt_per_K": {"600 K": 162, "900 K": 118}, "undoped_conductivity_over_relaxation_time_1e18_per_ohm_m_s": {"600 K": 5.2e-05, "900 K": 0.003}, "undoped_carriers_of_each_sign_per_cm3": {"600 K": 200000000000000.0, "900 K": 1.3e+16}, "fermi_level_above_the_conduction_band_bottom_eV": {"300 K": [-0.02, 0.07, 0.31, null], "600 K": [-0.1, 0.04, 0.3, null], "900 K": [-0.2, -0.01, 0.28, null]}, "conductivity_mass_in_electron_masses": {"300 K": [0.21, 0.23, 0.32, null], "600 K": [0.23, 0.25, 0.32, null], "900 K": [0.26, 0.27, 0.34, null]}, "seebeck_mass_in_electron_masses": {"300 K": [0.19, 0.2, 0.26, null], "600 K": [0.21, 0.21, 0.26, null], "900 K": [0.22, 0.23, 0.28, null]}, "highest_power_factor_over_relaxation_time_1e10_W_per_m_K2_s": {"300 K": 1.7, "600 K": 4.8, "900 K": 10}, "doping_at_that_power_factor_per_cm3": {"300 K": 7e+18, "600 K": 3e+19, "900 K": 3e+20}, "seebeck_coefficient_at_that_power_factor_microvolt_per_K": {"300 K": -136, "600 K": -127, "900 K": -73}, "with_a_coefficient_of_at_least_100_microvolt_per_K": {"highest_power_factor_over_relaxation_time_1e10_W_per_m_K2_s": {"900 K": 9.5}, "doping_at_that_power_factor_per_cm3": {"900 K": 1e+20}, "seebeck_coefficient_at_that_power_factor_microvolt_per_K": {"900 K": -100}}, "gap_of_these_bands_eV": 1.07}, "structure": {"cell": {"a": 5.627}, "sites": [["Cs", "1a", 0, 0, 0], ["Pb", "1b", 0.5, 0.5, 0.5], ["Cl", "3c", 0, 0.5, 0.5]], "relaxed_in": "r²SCAN+rVV10", "starting_structure": "a calculated one from the Materials Project"}, "ground_state": {"method": "r²SCAN+rVV10", "program": "dft", "energy_above_hull_meV_per_atom": 27, "magnetic_order": "none"}, "notes_on_the_results": {"notes": ["The bands have a gap of 1.07 eV, against a gap of 2.35 eV without spin–orbit coupling.", "Within 0.3 eV of their bottom, the conduction bands have minima at R (one valley). Valleys with a barrier of under 15 meV between them count as one.", "The undoped values hang on the gap, and the coefficient above all on the assumption that electrons and holes have the same relaxation time. At 600 and 900 K they hold only for a perfect crystal, since a real one's defects can outnumber so few carriers. At 300 K the gap is too wide for the sums to give them.", "A null Seebeck coefficient at one doping is where the Fermi level would lie over 0.5 eV beyond the gap, which wasn't calculated.", "The highest power factor is sought among the dopings of 10¹⁷ to 10²¹ per cm³ that give the coefficient the carriers' own sign, and leave the Fermi level within 0.5 eV of the gap. At 900 K it is still rising at one of those limits. At 900 K its coefficient is under 100 μV/K in size, so the carriers' own conduction of heat would leave a poor thermoelectric.", "The remaining notes are on the crystal's structure and ground state.", "Another structure of this formula, one built by analogy with a form of CsPbBr₃, in space group Pnma, lies 17 meV per atom below the crystal."]}, "run_times": {"this_property": ["r²SCAN single point, 2 runs (5 atoms): 5 s (54 k-points) and 6 s (256 k-points) on 4 vCPUs (AMD EPYC).", "r²SCAN single point with band energies, 2 runs (5 atoms, 54 k-points): 6 s (bands at 11 k-points) and 8 s (bands at 36 k-points) on 4 vCPUs (AMD EPYC).", "r²SCAN+SOC single point with band energies, 4 runs (5 atoms, 54 k-points): from 11 s (bands at 2 k-points) to 22 s (bands at 31 k-points) on 4 vCPUs (Intel Xeon), summing to 63 s.", "BoltzTraP2, band interpolation and Boltzmann transport (5 atoms, 2 bands, 43 irreducible k-points): 4 s on 4 vCPUs (AMD EPYC).", "BoltzTraP2, band interpolation and search for valleys (5 atoms, 2 bands, 43 irreducible k-points): 4 s on 4 vCPUs (AMD EPYC).", "Together these used 6.4 vCPU-minutes."]}}